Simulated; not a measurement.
{"formula": "CaFe4O6", "space_group": "Cmcm", "property": "surface energy and band edges", "of": {"face": "(1 3 0)", "termination": "half a plane of CaO, with O at 0.29 Å beneath it as cut"}, "method": {"name": "r²SCAN+U (U = 2.5 eV on Fe) on a slab", "program": "dft", "known_error": "Magnets with a gap are untested, and on ten faces of other crystals ionisation energies were on average 0.8 eV too low in r²SCAN and 0.4 eV off in HSE06, and up to 1.7 and 1.1 too low. No slab in those tests had a U."}, "notes": ["Those differ slightly, which adds to the error of any difference between the runs, and can by itself fail a check.", "The slab was started in the crystal's magnetic order, and no other was tried at the face.", "The moments are sizes, for each element's outermost atoms, however deep those lie. Each is within a sphere whose radius is about 0.4 of its atom's shortest bond, so a change in that bond at the face changes the value by that alone.", "The cut leaves half of one plane on each side, and a face that ends in a whole plane can have very different values.", "The cut breaks 15.5 Fe–O (2.08 to 2.25 Å) and 5.8 Ca–O (2.30 to 2.41 Å) bonds per nm², for the two new faces together.", "The slab is bare and stoichiometric. A learned potential (PET-OMat) chose its cut and starting positions, from which r²SCAN+U relaxed it, with its middle held. A reconstruction may have been missed.", "The remaining notes are on the crystal's structure and ground state.", "In our tests on oxides, the gap in r²SCAN with a U missed measured ones by 0.5 eV on average, and was about as often too wide as too narrow.", "r²SCAN+U can choose the wrong magnetic order, or give one to a crystal that really has none."], "caution": "Some of these results are doubtful; see the notes after them.", "values": {"surface_energy_J_per_m2": 0.88, "ionisation_energy_eV": 3.62, "electron_affinity_eV": 2.62, "gap_at_face_eV": 1.0, "tensile_surface_stress_averaged_over_directions_N_per_m": 2.6, "outer_atoms_move_out_from_slab_middle_A": {"O": 0.01, "Ca": -0.07}, "moment_within_spheres_of_topmost_atoms_μB": {"Fe": 3.8}, "their_moment_within_spheres_in_the_crystal_μB": {"Fe": 3.87}}, "structure": {"cell": {"a": 3.057, "b": 10.132, "c": 15.07}, "sites": [["Ca", "4c", 0, 0.163, 0.25], ["Fe", "8f", 0, 0.0905, 0.633], ["Fe", "8f", 0, 0.3609, 0.5439], ["O", "4a", 0, 0, 0], ["O", "4c", 0, 0.8326, 0.25], ["O", "8f", 0, 0.2888, 0.085], ["O", "8f", 0, 0.4591, 0.657]], "relaxed_in": "r²SCAN+U (U = 2.5 eV on Fe)", "starting_structure": "a measured one from the Crystallography Open Database", "slab": {"atoms": 220, "thickness_A": 22.7, "surface_cell": {"a": 6.83, "b": 15.07, "gamma": 90.0}}}, "ground_state": {"method": "r²SCAN+U", "program": "dft", "energy_above_hull_meV_per_atom": 22, "magnetic_order": "antiferromagnetic"}, "notes_on_the_results": {"notes": ["HSE06 wasn't run on this slab, and so gives no band edges, but it gives the crystal a gap of 1.47 eV.", "In the slab's middle, the orbitals that have a U started from the crystal's own filling. Near its faces they went on from a thinner slab's, which had started from that too. The free atoms were slightly shaken. Some or all of the outer Fe ions ended in another filling than the crystal's. The outer ions' other fillings weren't searched, and one may lie lower.", "The remaining notes are on the crystal's structure and ground state.", "The lowest calculated mixture of competing phases rests on the fitted energy of Fe, with which that metal's compounds are usually off by 0.1 eV for each of its atoms, and seldom by over 0.3. Alloys and other metal-rich compounds of Fe are left out in r²SCAN+U, and one of them might lower the mixture.", "In its magnetic order, a distortion shifts atoms by up to 0.02 Å, which is averaged out in the structure that is given."]}, "run_times": {"this_property": ["The learned potential PET-OMat, first guess at the structure, which DFT may not use (44 atoms): 12 s on 4 vCPUs (AMD EPYC).", "The learned potential PET-OMat, screening and relaxations of candidate slabs, 5 runs: from 12 s (at most 96 atoms) to 8.6 min (at most 200 atoms, 7 faces) on 16 vCPUs (AMD EPYC), summing to 21 min.", "r²SCAN+U relaxation in a fixed cell, 9 runs (spin-polarised): from 1.7 min (44 atoms, 32 k-points, 6 steps) to 19 min (176 atoms, 6 k-points, cell with vacuum, 9 steps) on 16 vCPUs (AMD EPYC), summing to 66 min.", "r²SCAN+U relaxation in a fixed cell, 2 runs (spin-polarised, cell with vacuum): 25 min (176 atoms, 4 k-points, 9 steps) and 29 min (220 atoms, 6 k-points, 6 steps) on 32 vCPUs (AMD EPYC).", "r²SCAN+U single point, 16 runs (spin-polarised): from 19 s (44 atoms, 32 k-points) to 9.1 min (176 atoms, 9 k-points, cell with vacuum) on 16 vCPUs, summing to 36 min.", "r²SCAN+U single point (220 atoms, 10 k-points, spin-polarised, cell with vacuum): 12 min on 32 vCPUs (AMD EPYC).", "r²SCAN+U single point with band energies (220 atoms, 10 k-points, bands at 17 k-points, spin-polarised, cell with vacuum): 29 min on 32 vCPUs (AMD EPYC).", "r²SCAN+U single point with band energies, 3 runs (spin-polarised): from 10 s (44 atoms, 16 k-points, bands at 1 k-point) to 19 min (176 atoms, 9 k-points, bands at 17 k-points, cell with vacuum) on 16 vCPUs (AMD EPYC), summing to 28 min.", "HSE06 single point with band energies (44 atoms, 16 k-points, bands at 1 k-point, spin-polarised): 94 s on 32 vCPUs (AMD EPYC).", "PBEsol+U single point, 2 runs (44 atoms, 9 k-points, spin-polarised): 20 to 38 s each on 4 vCPUs (Intel Xeon).", "PBEsol+U search for the lowest filling of the orbitals (44 atoms, 9 k-points, spin-polarised, light settings): 65 s on 16 vCPUs (AMD EPYC).", "HSE06 single point with band energies (44 atoms, 16 k-points, bands at 1 k-point, spin-polarised): 14 min on 32 vCPUs (AMD EPYC).", "HSE06 single point, with its SCF unconverged (44 atoms, 12 k-points, spin-polarised, cell with vacuum): 8.2 min on 16 vCPUs (AMD EPYC).", "HSE06 single point, with its SCF unconverged (88 atoms, 4 k-points, spin-polarised, cell with vacuum): 25 min on 32 vCPUs (AMD EPYC).", "HSE06 single point (44 atoms, 12 k-points, spin-polarised, cell with vacuum): 4.8 h on 16 vCPUs (AMD EPYC).", "HSE06 single point (88 atoms, 4 k-points, spin-polarised, cell with vacuum): 3.1 h on 32 vCPUs (AMD EPYC).", "r²SCAN+U relaxation in a fixed cell, with its SCF unconverged (88 atoms, 6 k-points, spin-polarised, cell with vacuum): 28 min on 16 vCPUs (AMD EPYC).", "r²SCAN+U relaxation in a fixed cell (88 atoms, 6 k-points, spin-polarised, cell with vacuum, 10 steps): 2.7 h on 32 vCPUs (AMD EPYC).", "Together these used 386 vCPU-hours.", "These runs were for 4 cuts of its faces together."]}}